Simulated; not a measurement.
{"formula": "CaIrO3", "space_group": "Cmcm", "property": "the elastic constants, and the bulk, shear and Young's moduli, in HSE06+D3", "method": {"name": "small strains in HSE06, starting from the crystal as relaxed in HSE06+D3", "program": "dft", "run_in": "HSE06+D3", "in_general": "The crystal is relaxed in HSE06, with D3 dispersion if its ground state is in HSE06+D3 or has layers, chains or molecules, and strained slightly along each independent direction, in its magnetic order. Each cell's atoms are relaxed on a coarse k-mesh, and r²SCAN's change of stress on a fine one corrects for that, except in magnetic, correlated or nearly gapless insulators. The moduli are Hill's means at 0 K. The DFT code relaxes the crystal and each strained cell's atoms, and gives the stresses. Our own scripts combine them and fit the constants."}, "caution": "Some of these results are doubtful; see the notes after them.", "values": {"bulk_modulus_in_HSE06+D3_in_GPa": null, "shear_modulus_in_HSE06+D3_in_GPa": null, "Young's_modulus_in_HSE06+D3_in_GPa": null}, "structure": {"cell": {"a": 3.141, "b": 9.718, "c": 7.181}, "sites": [["Ca", "4c", 0, 0.2476, 0.25], ["Ir", "4a", 0, 0, 0], ["O", "4c", 0, 0.9214, 0.25], ["O", "8f", 0, 0.3744, 0.5494]], "relaxed_in": "HSE06+D3", "starting_structure": "a measured one from the Crystallography Open Database"}, "notes_on_the_results": {"notes": ["There are no reliable elastic constants in HSE06+D3. A strained cell lies 0.4 meV per atom lower than it would if its stress were linear in the strain, so the stresses give no reliable elastic constants. That can happen where a strain lets an open shell's orbitals or spins settle into another state, or where the crystal is near an instability.", "A linear fit to the stresses all the same gives, in GPa, C₁₁ = 456, C₁₂ = 112, C₁₃ = 80.2, C₂₂ = 255, C₂₃ = 140, C₃₃ = 393, C₄₄ = 76.8, C₅₅ = 60.0, C₆₆ = −4.1 (atoms relaxed under strains of about 1%, x along a and y in the plane of a and b, averaged over magnetic domains). By those the crystal would be mechanically unstable. These numbers may be far off, and don't count as results."]}, "run_times": {"this_calculation": ["HSE06+D3 relaxation in a fixed cell for the elastic constants, 9 runs (20 atoms, 60 k-points, spin-polarised): from 50 s (2 steps) to 6.2 min (9 steps) on 16 vCPUs, summing to 22 min."]}}